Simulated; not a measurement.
{"material": "amorphous C₅₉H₄₁ at 1.991 g/cm³", "family": "covalent amorphous films", "design": {"base": "C", "second": "H", "second_percent": 41, "third": null, "third_percent": 0, "fourth": null, "fourth_percent": 0, "packing": 80}, "nominal_atomic_percent": {"C": 59.0, "H": 41.0}, "method": "One cell of this glass, which learned potentials quenched from the melt and DFT then relaxed. One cell's values scatter about the glass's. Springs hindered gas molecules from forming while it was hot, and where there is Si they also hinder any O from bonding to C or H. The density is an input. So fast a quench leaves far more dangling bonds than a real film has, and the composition may really crystallise or unmix. VASP then calculated the cells in r²SCAN+rVV10 at one k-point, without spin. A cell counts as relaxed if no force is over 0.15 eV/Å. A learned potential proposes how the ions follow a strain or a field, and directions in which it slides are pinned. That can leave one cell's modulus a fifth too high. The moduli are Voigt's averages, an upper bound. Neighbours are counted within 0.4 Å of the sum of their covalent radii but not across four-membered rings, and their means are over the atoms other than hydrogen. The mean bond length averages each kind of bond's median, and leaves out bonds to hydrogen. The formation energy is from the elements' crystals and molecules, whose runs had their own cutoff and k-meshes, with no correction. The electrons' responses are plain r²SCAN's. The spectrum is of independent electrons on a finer mesh, with the empty bands raised by HSE06's shift. The index is at 633 nm, from ε∞ in a finite field, with that spectrum's dispersion. A defect's absorption can pull a cell's index below √ε∞.", "check_against_measurements": {"summary": "Against measurements on deposited films, at their measured densities, this method's mean error, and its root-mean-square error in a change, were: Young's modulus 15% high and 31% (9 cases, and 4 with no value); index 31% high and 76% (10 cases, and 7 with no value); dielectric constant κ 4% low and 23% (13 cases, and 1 with no value). Over amorphous materials of all sorts, they were 1% high and 2% for 50 bond lengths, and 1% high and 13% for 53 coordination numbers. The index did no better than predicting no change. No formation energy or thermal conductivity was compared.", "properties": {"Young's modulus": {"bar": "missed, with an error in a change of 31%, against a bar of 22% and 143% for predicting no change", "least_change_taken_as_resolved": "37%"}, "dielectric constant κ": {"bar": "missed, with an error in a change of 23%, against a bar of 15% and 40% for predicting no change", "least_change_taken_as_resolved": "27%"}, "mean bond length": {"bar": "missed, with an error in a change of 2.7% among films, against a bar of 2% and 22% for predicting no change", "least_change_taken_as_resolved": "4%"}, "mean coordination number": {"bar": "missed, with an error in a change of 13% (15% among films), against a bar of 10% and 69% for predicting no change", "least_change_taken_as_resolved": "17%"}}, "failed": {"refractive index": "an error in a change of 76%, against a bar of 3.5% and 18% for predicting no change"}}, "atoms_in_the_cell": {"C": 83, "H": 58}, "density_g_per_cm3": 1.991, "youngs_modulus_gpa": 170.04, "mean_coordination": 3.422, "mean_bond_length_angstrom": 1.475, "formation_energy_ev_per_atom": 0.213, "pressure_gpa": 9.81, "bulk_modulus_gpa": 128.227, "shear_modulus_gpa": 66.475, "hse06_gap_between_levels_at_gamma_ev": 0.527, "failures": ["It gave no response to a field. Its gap in r²SCAN is under 0.25 eV, which is too narrow for a finite field."], "structure_from_the_learned_potential": {"cubic_cell_side_angstrom": 9.584, "positions_angstrom": {"C": [[5.57, 8.009, 6.004], [3.368, 2.862, 2.341], [2.736, 8.987, 5.0], [0.533, 3.726, 2.459], [3.795, 0.425, 1.845], [4.18, 2.987, 3.597], [1.475, 3.928, 1.165], [4.561, 8.792, 6.448], [0.298, 5.035, 6.791], [1.107, 6.653, 2.005], [4.101, 8.133, 9.28], [3.186, 8.4, 6.15], [2.621, 8.864, 1.479], [6.925, 0.4, 6.021], [8.719, 4.185, 6.788], [0.18, 6.389, 7.148], [3.686, 6.694, 9.288], [0.623, 2.313, 6.587], [5.823, 9.001, 2.896], [3.625, 5.17, 1.767], [8.578, 1.061, 8.674], [3.192, 1.733, 1.602], [7.767, 3.424, 0.938], [0.721, 0.877, 6.317], [2.732, 7.32, 3.459], [6.551, 3.72, 5.598], [2.671, 0.718, 8.925], [4.337, 5.821, 5.593], [7.727, 0.208, 9.525], [7.282, 5.199, 3.784], [6.598, 1.991, 7.887], [7.874, 2.56, 2.157], [2.571, 7.391, 1.966], [4.911, 1.671, 3.929], [9.578, 6.702, 4.311], [0.156, 1.461, 3.471], [0.901, 5.005, 0.307], [6.299, 4.345, 4.23], [4.905, 5.106, 2.448], [5.927, 2.491, 8.935], [8.083, 1.986, 7.828], [4.244, 5.318, 6.848], [1.22, 9.279, 1.794], [6.716, 5.527, 7.442], [9.579, 7.276, 2.894], [5.128, 4.178, 3.468], [7.179, 6.09, 2.698], [2.829, 8.9, 9.539], [5.318, 5.551, 7.749], [4.775, 0.458, 7.137], [1.724, 8.288, 4.188], [6.411, 3.467, 0.315], [2.498, 1.812, 0.357], [9.327, 7.102, 9.531], [3.57, 1.143, 7.695], [3.236, 6.409, 1.114], [1.157, 7.238, 6.486], [1.602, 2.788, 0.192], [2.862, 5.1, 7.448], [7.537, 6.323, 8.321], [0.637, 8.741, 3.111], [1.698, 3.167, 6.363], [2.409, 7.467, 6.937], [8.889, 6.699, 8.22], [9.331, 2.444, 2.459], [5.012, 0.688, 2.751], [8.245, 6.944, 2.198], [8.195, 7.091, 0.82], [8.964, 2.817, 7.009], [0.689, 6.275, 0.66], [4.886, 5.771, 9.157], [2.84, 4.064, 1.772], [5.924, 6.216, 0.566], [6.026, 0.992, 7.036], [5.407, 6.753, 5.227], [7.327, 4.591, 6.588], [1.628, 4.514, 6.688], [9.235, 0.228, 3.463], [2.676, 6.493, 8.084], [7.097, 6.664, 0.031], [0.738, 7.68, 5.15], [5.954, 5.927, 1.948], [6.959, 8.489, 6.139]], "H": [[2.955, 4.395, 8.284], [7.404, 8.19, 7.089], [8.508, 3.117, 0.209], [7.903, 0.837, 6.09], [0.597, 8.892, 0.982], [3.507, 5.646, 4.938], [2.656, 2.738, 6.118], [7.322, 2.985, 2.982], [3.378, 0.114, 4.517], [5.585, 1.314, 2.057], [6.47, 8.873, 2.031], [3.477, 3.208, 4.41], [1.164, 3.766, 3.35], [9.41, 0.536, 5.828], [0.099, 1.942, 1.54], [2.002, 8.329, 9.122], [3.773, 2.204, 7.791], [0.056, 0.931, 8.795], [0.438, 5.708, 4.365], [4.901, 2.206, 9.074], [4.495, 4.796, 9.481], [1.717, 6.466, 8.56], [5.169, 8.139, 2.879], [7.159, 2.828, 5.446], [6.566, 0.635, 5.031], [4.375, 0.296, 0.93], [1.191, 1.571, 3.787], [6.851, 0.737, 0.304], [4.833, 8.278, 0.486], [1.696, 0.681, 8.459], [0.473, 4.674, 8.961], [0.888, 0.2, 7.146], [5.661, 3.569, 1.092], [6.376, 6.281, 5.335], [4.536, 1.261, 4.859], [9.44, 4.569, 2.51], [5.368, 6.976, 4.169], [1.527, 0.709, 5.614], [7.34, 8.938, 8.968], [8.221, 0.038, 3.138], [6.436, 4.389, 9.342], [5.598, 3.403, 6.014], [3.738, 7.57, 3.746], [6.444, 8.928, 3.777], [2.559, 6.304, 3.796], [8.024, 4.445, 1.204], [1.138, 0.755, 1.754], [1.022, 2.847, 8.867], [8.285, 9.406, 0.782], [7.588, 8.046, 5.369], [0.007, 8.477, 5.317], [2.885, 1.072, 6.862], [8.579, 6.645, 4.706], [7.472, 1.571, 1.97], [4.604, 8.347, 8.356], [8.197, 5.088, 4.324], [5.94, 1.933, 4.14], [1.403, 5.743, 2.505]]}}, "structure_relaxed_by_dft": {"cubic_cell_side_angstrom": 9.584, "positions_angstrom": {"C": [[5.576, 8.038, 5.966], [3.345, 2.873, 2.353], [2.741, 8.985, 5.005], [0.502, 3.74, 2.523], [3.826, 0.455, 1.82], [4.157, 3.015, 3.599], [1.416, 3.93, 1.21], [4.575, 8.808, 6.429], [0.294, 5.001, 6.78], [1.122, 6.669, 1.997], [4.075, 8.152, 9.257], [3.199, 8.406, 6.152], [2.631, 8.881, 1.48], [6.92, 0.436, 5.973], [8.703, 4.154, 6.773], [0.223, 6.346, 7.157], [3.683, 6.704, 9.272], [0.605, 2.273, 6.56], [5.848, 9.043, 2.877], [3.607, 5.153, 1.723], [8.55, 1.017, 8.658], [3.192, 1.76, 1.602], [7.777, 3.409, 0.962], [0.728, 0.815, 6.364], [2.751, 7.329, 3.452], [6.541, 3.685, 5.574], [2.663, 0.752, 8.932], [4.321, 5.827, 5.602], [7.702, 0.171, 9.525], [7.273, 5.21, 3.787], [6.585, 2.014, 7.883], [7.867, 2.52, 2.169], [2.562, 7.403, 1.961], [4.907, 1.7, 3.917], [9.577, 6.686, 4.319], [0.132, 1.462, 3.55], [0.867, 4.999, 0.325], [6.285, 4.353, 4.22], [4.9, 5.126, 2.423], [5.927, 2.495, 8.949], [8.072, 1.971, 7.832], [4.257, 5.278, 6.837], [1.245, 9.328, 1.849], [6.729, 5.521, 7.419], [0.009, 7.283, 2.902], [5.095, 4.219, 3.472], [7.196, 6.103, 2.691], [2.807, 8.921, 9.539], [5.343, 5.556, 7.74], [4.789, 0.471, 7.144], [1.729, 8.273, 4.197], [6.426, 3.465, 0.328], [2.465, 1.834, 0.363], [9.38, 7.196, 9.506], [3.572, 1.154, 7.707], [3.228, 6.414, 1.089], [1.185, 7.205, 6.491], [1.513, 2.764, 0.245], [2.877, 5.052, 7.452], [7.591, 6.273, 8.309], [0.648, 8.738, 3.143], [1.694, 3.132, 6.328], [2.428, 7.457, 6.947], [8.921, 6.692, 8.205], [9.316, 2.442, 2.527], [5.033, 0.729, 2.733], [8.268, 6.946, 2.194], [8.239, 7.095, 0.799], [8.96, 2.778, 6.993], [0.67, 6.277, 0.664], [4.91, 5.773, 9.148], [2.798, 4.079, 1.772], [5.955, 6.216, 0.545], [6.026, 1.009, 7.03], [5.404, 6.763, 5.223], [7.319, 4.551, 6.572], [1.638, 4.471, 6.674], [9.23, 0.214, 3.51], [2.686, 6.463, 8.084], [7.148, 6.621, 0.018], [0.747, 7.652, 5.16], [5.959, 5.947, 1.926], [6.985, 8.53, 6.051]], "H": [[2.965, 4.345, 8.289], [7.488, 8.167, 6.953], [8.535, 3.125, 0.239], [7.888, 0.909, 5.957], [0.577, 9.075, 1.016], [3.474, 5.671, 4.959], [2.656, 2.692, 6.109], [7.266, 2.907, 2.984], [3.388, 0.095, 4.494], [5.605, 1.361, 2.042], [6.417, 8.869, 1.962], [3.457, 3.226, 4.426], [1.145, 3.78, 3.411], [9.338, 0.366, 6.253], [0.132, 1.941, 1.622], [1.962, 8.363, 9.129], [3.766, 2.223, 7.777], [0.027, 0.819, 8.72], [0.422, 5.681, 4.357], [4.897, 2.213, 9.106], [4.503, 4.801, 9.471], [1.723, 6.435, 8.563], [5.194, 8.185, 2.97], [7.141, 2.787, 5.412], [6.478, 0.664, 5.012], [4.394, 0.323, 0.899], [1.172, 1.588, 3.863], [6.782, 0.664, 0.243], [4.841, 8.316, 0.434], [1.685, 0.725, 8.474], [0.493, 4.654, 8.96], [1.218, 0.234, 7.134], [5.677, 3.584, 1.105], [6.365, 6.285, 5.333], [4.529, 1.278, 4.845], [9.415, 4.592, 2.573], [5.366, 6.966, 4.157], [1.302, 0.645, 5.465], [7.396, 8.856, 8.98], [8.25, 0.054, 3.075], [6.461, 4.383, 9.346], [5.582, 3.373, 5.991], [3.755, 7.614, 3.729], [6.547, 9.021, 3.701], [2.595, 6.307, 3.78], [8.025, 4.428, 1.253], [1.25, 0.809, 1.924], [0.878, 2.791, 8.956], [8.248, 9.431, 0.822], [7.551, 8.134, 5.2], [0.022, 8.452, 5.354], [2.891, 1.035, 6.869], [8.572, 6.64, 4.714], [7.51, 1.518, 1.944], [4.558, 8.364, 8.318], [8.18, 5.089, 4.342], [5.933, 1.975, 4.132], [1.406, 5.754, 2.494]]}}, "run_times": ["melt and quenches on learned NEPs in LAMMPS, and an anneal on PET-MAD-S 1.6, 6 runs (141 to 142 atoms): 5,806 to 9,908 s each on 4 vCPUs (AMD EPYC, Intel Xeon).", "r²SCAN+rVV10 relaxation in VASP, 5 runs (141 to 142 atoms): 547 to 2,026 s each on 16 vCPUs (AMD EPYC).", "r²SCAN response to a field in VASP, with no result, 2 runs: 51 to 62 s each on 16 vCPUs (AMD EPYC).", "r²SCAN+rVV10 elastic constants in VASP, 5 runs (141 to 142 atoms): 725 to 1,392 s each on 16 vCPUs (AMD EPYC).", "HSE06 levels in VASP, 3 runs (141 to 142 atoms): 95 to 438 s each on 16 vCPUs (AMD EPYC).", "r²SCAN optical spectrum in VASP, 3 runs (141 to 142 atoms): 394 to 512 s each on 16 vCPUs (AMD EPYC).", "r²SCAN response to a field in VASP (142 atoms): 2,065 s on 16 vCPUs (AMD EPYC).", "r²SCAN+rVV10 force constants in VASP (142 atoms): 417 s on 16 vCPUs (Intel Xeon)."]}